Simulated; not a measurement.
{"formula": "CdAl4Sb4S", "space_group": "R3m", "property": "Mössbauer parameters", "of": {"nucleus": "121Sb"}, "method": {"name": "r²SCAN+rVV10", "program": "dft", "known_error": "In our tests its isomer shifts missed 16 measured ones by 0.5 mm/s on average, and its quadrupole couplings missed 83 measured ones of various elements, three of them Sb's, by 10% in the median."}, "notes": ["The parameters are for atoms at rest. The coupling is eQVzz, for a tabulated quadrupole moment Q of −543 mb (Stone, IAEA, INDC(NDS)-0833, 2021). A site's number counts its element's sites in the structure's order.", "The isomer shift is against InSb, from the density at the nucleus by a straight line that is fitted to measured shifts. In our tests that line put InSb itself at +0.47 mm/s, and not at zero. How well it ranks similar crystals hasn't been tested.", "Spin–orbit coupling is left out, which can move the gradients at and beside Sb. In our tests it moved some heavy elements' by next to nothing, and Bi's in Bi₂Se₃ by over half.", "The remaining notes are on the crystal's structure and ground state.", "Without spin–orbit coupling, a narrow gap in r²SCAN+rVV10 of a compound of Sb, Te, Hg or Tl can be too wide as well as too narrow.", "With spin–orbit coupling a gap in r²SCAN+rVV10 is usually too narrow, so it needn't be nearer the real one than the gap without."], "structure": {"cell": {"a": 4.325, "c": 52.529}, "sites": [["Cd", "3a", 0, 0, 0], ["Al", "3a", 0, 0, 0.1961], ["Al", "3a", 0, 0, 0.3936], ["Al", "3a", 0, 0, 0.5973], ["Al", "3a", 0, 0, 0.7948], ["Sb", "3a", 0, 0, 0.1452], ["Sb", "3a", 0, 0, 0.5465], ["Sb", "3a", 0, 0, 0.744], ["Sb", "3a", 0, 0, 0.9475], ["S", "3a", 0, 0, 0.3504]], "relaxed_in": "r²SCAN+rVV10", "starting_structure": "a calculated one, made by putting other elements into a structure from the Materials Project or the Crystallography Open Database and relaxing it with the learned potential PET-OMat"}, "values": {"sites": {"Sb1": {"isomer_shift_mm_per_s": 1.49, "quadrupole_coupling_mm_per_s": -0.06, "Vzz_1e21_V_per_m2": 0.142, "asymmetry": 0, "Vzz_axis": "along c (towards a neighbouring Al)"}, "Sb2": {"isomer_shift_mm_per_s": 1.48, "quadrupole_coupling_mm_per_s": -0.09, "Vzz_1e21_V_per_m2": 0.21, "asymmetry": 0, "Vzz_axis": "along c (towards a neighbouring Al)"}, "Sb3": {"isomer_shift_mm_per_s": 1.56, "quadrupole_coupling_mm_per_s": -0.25, "Vzz_1e21_V_per_m2": 0.58, "asymmetry": 0, "Vzz_axis": "along c (towards a neighbouring Al)"}, "Sb4": {"isomer_shift_mm_per_s": 1.42, "quadrupole_coupling_mm_per_s": -1.9, "Vzz_1e21_V_per_m2": 4.33, "asymmetry": 0, "Vzz_axis": "along c (towards a neighbouring Cd)"}}, "mean_isomer_shift_mm_per_s": 1.49}, "ground_state": {"method": "r²SCAN+rVV10", "program": "dft", "energy_above_hull_meV_per_atom": 17, "magnetic_order": "none"}, "notes_on_the_results": {"notes": ["By Löwdin's projections, Sb2's valence shell holds 1.41 s and 3.64 p electrons, of which the p orbital along the axis of Vzz holds 1.22 electrons, and the two across it 1.21 each on average; Sb3's valence shell holds 1.41 s and 3.69 p electrons, of which the p orbital along the axis of Vzz holds 1.23 electrons, and the two across it 1.23 each on average; Sb4's valence shell holds 1.48 s and 3.84 p electrons, of which the p orbital along the axis of Vzz holds 1.40 electrons, and the two across it 1.22 each on average. These counts move charge from anions to cations, so they compare only between sites with like neighbours, and to about 0.03 electron. So small an imbalance says little about the gradient. In a few test crystals an s electron was worth about −19 mm/s of shift, and a p electron +1."]}, "run_times": {"this_property": ["r²SCAN+rVV10 single point with electric field gradients (10 atoms, 169 k-points): 17 s on 4 vCPUs (AMD EPYC).", "r²SCAN+rVV10 single point (10 atoms, 169 k-points): 21 s on 4 vCPUs (AMD EPYC).", "Together these used 2.5 vCPU-minutes."]}}